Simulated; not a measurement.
{"formula": "K3MoO(SH)S3", "space_group": "Pmn2_1", "property": "band gap", "method": {"name": "HSE06, without phonons or spin–orbit coupling, but for the values that name the coupling", "program": "dft", "known_error": "In our tests on 25 oxides of early transition metals to which it gave 2 to 4 eV, HSE06 missed the measured gap, mostly an edge of absorption, by 0.4 eV on average, and was usually too wide."}, "notes": ["Coordinates of k are in the reciprocal axes of the conventional cell."], "structure": {"cell": {"a": 9.506, "b": 6.329, "c": 8.021}, "sites": [["K", "2a", 0, 0.0014, 0], ["K", "4b", 0.229, 0.6087, 0.2578], ["Mo", "2a", 0, 0.9964, 0.5101], ["O", "2a", 0, 0.8694, 0.3184], ["H", "2a", 0, 0.593, 0.8258], ["S", "2a", 0, 0.3423, 0.4796], ["S", "2a", 0, 0.4985, 0.9764], ["S", "4b", 0.1883, 0.8993, 0.6515]], "relaxed_in": "r²SCAN+rVV10", "starting_structure": "a calculated one from the Materials Project"}, "values": {"band_gap_eV": 2.79, "gap_type": "direct", "valence_top_at": "zone-boundary point k = (0, 0.5, 0)", "conduction_bottom_at": "zone-boundary point k = (0, 0.5, 0)", "least_direct_gap_eV": 2.79, "band_gap_with_spin_orbit_eV": 2.79}, "ground_state": {"method": "r²SCAN+rVV10", "program": "dft", "energy_above_hull_meV_per_atom": 0, "band_gap_eV": 2.11, "magnetic_order": "none"}, "notes_on_the_results": {"notes": ["Spin–orbit coupling doesn't change the gap in r²SCAN on this structure, and so is taken not to change HSE06's."]}, "run_times": {"this_property": ["HSE06 single point with band energies (20 atoms, 24 k-points, bands at 4 k-points): 43 s on 16 vCPUs (AMD EPYC).", "r²SCAN single point, 2 runs (20 atoms): 16 s (24 k-points) and 35 s (72 k-points) on 4 vCPUs (AMD EPYC).", "r²SCAN single point with band energies, 2 runs (20 atoms, 24 k-points): 11 s (bands at 22 k-points) and 20 s (bands at 59 k-points) on 16 vCPUs (AMD EPYC).", "r²SCAN+SOC single point with band energies (20 atoms, 24 k-points, with a search for the band edges over many further k-points): 2.3 min on 16 vCPUs (AMD EPYC).", "Together these used 60 vCPU-minutes.", "Of these, the runs added for a study of the band edges with spin–orbit coupling (methods run: r²SCAN, r²SCAN+SOC) used 48 vCPU-minutes.", "A calculation may also rest on runs that weren't added for it."]}}